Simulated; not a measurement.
{"formula": "La3Al2Sn4", "space_group": "C2/m", "property": "relaxed structure and formation energy", "method": {"name": "r²SCAN", "program": "dft", "known_error": "On alloys and other crystals with few anions or none in our tests, it missed measured formation enthalpies by 0.05 eV per atom and volumes by 1.5% on average. Its competing phases and elements may have used any of our builds. Put on one zero, their energies agreed within 0.13 meV per atom in nine of ten, but about one magnetic run in fifty ended in another state."}, "notes": ["The values with spin–orbit coupling rest on a further run, with no atom moved. All the others leave it out.", "The hull is built from a list of measured and predicted phases of these elements, in the same method. Most of those were relaxed by a learned potential and then loosely by DFT, which in a few left the potential's cell as it was.", "The states at the Fermi level are averaged over about 0.1 eV.", "A label such as La1 counts that element's sites, in the structure's order.", "The formation energy is relative to double hcp La, fcc Al and grey Sn.", "Our list of phases has no other structure of this formula, so none was compared.", "r²SCAN puts grey tin, the reference for Sn, about 0.1 eV per atom too far below white tin, the metal (against the real difference in Mehl et al., arXiv:2010.07168). So a metal's formation energy can be about 0.1 eV too high for each Sn atom, as our fit to measured intermetallics also finds, with a wide scatter. That changes its energy above the hull only where elemental Sn is a competing phase."], "values": {"formation_energy_eV_per_atom": -0.635, "energy_above_hull_meV_per_atom": 66, "cohesive_energy_eV_per_atom": 4.19, "band_gap_eV": 0.0, "states_at_fermi_level_per_eV_per_atom": 0.49, "unenhanced_sommerfeld_coefficient_mJ_per_K2_per_mol_of_atoms": 1.17, "density_g_per_cm3": 6.31, "volume_Å3_per_atom": 27.63, "magnetic_order": "none", "formation_energy_with_spin_orbit_eV_per_atom": -0.637, "band_gap_with_spin_orbit_eV": 0.0, "states_at_fermi_level_with_spin_orbit_per_eV_per_atom": 0.49, "dimensions_of_bonding": 3, "is_polar": false, "nearest_neighbours_Å": {"Al–Sn": 2.72, "La–Sn": 3.31}, "neighbours": {"La1": "8 Sn (4 at 3.31, 2 at 3.51 and 2 at 3.80 Å) and 4 Al at 3.90 Å", "La2": "8 Sn at 3.34 to 3.80 Å, 4 Al (2 at 3.36, 1 at 3.65 and 1 at 3.70 Å) and 1 La at 3.71 Å", "Al": "4 Sn (2 at 2.72, 1 at 2.75 and 1 at 2.93 Å), 6 La at 3.36 to 3.90 Å and 2 Al at 3.73 Å", "Sn1": "3 Al (2 at 2.72 and 1 at 2.93 Å), 6 La at 3.37 to 3.80 Å and 1 Sn at 3.54 Å", "Sn2": "1 Al at 2.75 Å, 2 Sn at 2.96 Å and 6 La (5 at 3.31 to 3.39 and 1 at 3.80 Å)"}, "lowest_mixture_of_other_formulas": [{"formula": "LaAlSn", "space_group": "I4_1md", "share_of_atoms": 0.667, "formation_energy_eV_per_atom": -0.687, "structure_is_by_analogy": true}, {"formula": "La3Sn5", "space_group": "Fdd2", "share_of_atoms": 0.178, "formation_energy_eV_per_atom": -0.801, "structure_is_by_analogy": true}, {"formula": "La2Sn5", "space_group": "Cmmm", "share_of_atoms": 0.156, "formation_energy_eV_per_atom": -0.641, "structure_is_from": "the Materials Project"}], "energy_above_that_mixture_meV_per_atom": 66}, "structure": {"cell": {"a": 12.116, "b": 4.639, "c": 9.578, "beta": 112.51}, "sites": [["La", "2a", 0, 0, 0], ["La", "4i", 0.3756, 0, 0.3118], ["Al", "4i", 0.3162, 0, 0.6632], ["Sn", "4i", 0.0928, 0, 0.3953], ["Sn", "4i", 0.2915, 0, 0.9369]], "relaxed_in": "r²SCAN", "before_relaxation": {"source": "a guess, made by putting other elements into a known structure and scaling its cell", "space_group": "C2/m", "cell": {"a": 13.084, "b": 4.464, "c": 9.331, "beta": 111.04}, "sites": [["La", "2a", 0, 0, 0], ["La", "4i", 0.3941, 0, 0.3153], ["Al", "4i", 0.2964, 0, 0.65], ["Sn", "4i", 0.0992, 0, 0.3905], ["Sn", "4i", 0.2903, 0, 0.947]]}}, "notes_on_the_results": {"notes": ["DFT reaches this structure both by itself and after a learned potential has taken the relaxation's first steps. No distortion of lower symmetry was looked for, except any that an order of spins or orbitals brings, so the crystal may be unstable against one.", "No lower state came from starting with parallel or opposed spins."]}, "run_times": {"relaxation_and_ground_state": ["The learned potential PET-MAD, first guess at the structure, which DFT may not use (9 atoms): 14 s on 4 vCPUs (AMD EPYC).", "r²SCAN single point, 4 runs (9 atoms): from 10 s (36 k-points, spin-polarised) to 15 s (162 k-points, light settings) on 4 vCPUs (AMD EPYC), summing to 51 s.", "r²SCAN single point, 9 runs: from 9 s (9 atoms, 144 k-points, spin-polarised, light settings) to 16 s (18 atoms, 72 k-points, spin-polarised, light settings) on 16 vCPUs (AMD EPYC), summing to 1.7 min.", "r²SCAN relaxation, 3 runs (9 atoms): from 6 s (72 k-points, 2 steps) to 24 s (180 k-points, 7 steps) on 16 vCPUs (AMD EPYC), summing to 38 s.", "r²SCAN single point with band energies (9 atoms, 240 k-points, bands at 254 k-points): 17 s on 16 vCPUs (AMD EPYC).", "r²SCAN single point with density of states (9 atoms, 100 k-points, 800-point k-mesh for the density of states): 14 s on 16 vCPUs (AMD EPYC).", "r²SCAN+SOC single point with density of states (9 atoms, 100 k-points, 800-point k-mesh for the density of states): 49 s on 16 vCPUs (AMD EPYC).", "Together these used 64 vCPU-minutes."]}}